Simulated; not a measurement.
{"material": "amorphous Al₀.₆Si₀.₄O₁.₇ on Si", "family": "amorphous insulators on silicon, germanium and other cubic channels", "design": {"channel": "Si", "host": "Al", "guest": "Si", "share": 0.4, "nitrogen": 0}, "what": "one periodic stack of amorphous Al₀.₆Si₀.₄O₁.₇ and Si(001), with two interfaces", "formula": "Al30O101Si108", "method": "A stack is periodic, with two abrupt interfaces on Si(001), and has no native oxide, interlayer, hydrogen or fixed charge. The insulator has just enough extra anions to take the electrons of the faces' cut bonds. The insulator was melted and quenched between the faces by the learned potential PET-MAD, with every mass set to 25 u, under restraints that keep the channel whole, its back bonds free of anions, the anions apart and the film unpolarised. Then r²SCAN relaxed it for up to about eight steps at one k-point, with the channel's inner planes held, and lined up the two sides by the potentials at their atoms. The insulator's edges are medians over 6 cells of the glass alone, which PET-MAD quenched and r²SCAN relaxed. They are from PBE0 with 1/ε∞ of exact exchange, in one snapshot of PET-MAD's zero-point and 300 K vibrations. The channel's edges are HSE06's at r²SCAN's lattice, with the valence edge raised as spin–orbit coupling raises r²SCAN's. The code is our DFT code, but for the channel's lattice and spin–orbit shift and the glass's ε∞, which are VASP's.", "check_against_measurements": {"summary": "This method failed its check, against internal photoemission from one group on 12 channels and photoemission from seven groups on silicon. Between channels, a change in the insulator's conduction edge over the channel's valence edge was 0.68 eV off (root mean square), where 0.5 was allowed and predicting no change gives 0.70. A change of insulator was 0.69 eV off for electrons, against 0.64, and 0.87 for holes, against 0.92. Without silica, both were about twice as far off as predicting no change. Against internal photoemission, the conduction edges of insulators other than silica lay 0.5 eV too low on silicon, on average, and 0.5 eV too high on germanium. Barriers for holes were 0.7 eV too high on average, and Al₂O₃'s and HfO₂'s on silicon 0.9 to 2.3 eV too high. Nine of the alloy channels weren't compared, SiGe among them. The channel's gap, which the barrier for electrons subtracts, is unchecked, as are the density, the permittivity and the bonds.", "properties": {}}, "caveats": ["The potential feels no long-range field, and it sets where the ions near the interface end up, and so the interface's dipole. Melting eight pairs again in r²SCAN moved their mean barriers by up to 0.7 eV, and the standard errors leave that out.", "A stack has a gap if r²SCAN gives it over 0.3 eV at its one k-point. The others are averaged in, and the mean is unsound if they are the majority.", "By our own rule, a cell is partly crystallised if its cations' strongest Bragg peak is over half a perfect crystal's. Glassy ones have 0.15 to 0.4 of it, and some lie between.", "The hybrid's gaps of these glasses can miss those of real films by about 2 eV either way. Silica's is 9.9 eV against a measured 8.9 (Afanas'ev and Stesmans, 2000)."], "why_null": "On silicon, melts by this potential put the conduction edges of Al₂O₃, AlN and ZrO₂ 0.9 to 1.7 eV below those from internal photoemission, so such melts' barriers are left null where the cations are mostly Al or mostly Zr.", "against_photoemission": "This very pair wasn't compared. In the check's Al₂O₃ on Si, the insulator's conduction edge over the channel's valence edge is 1.37 eV below the median of 4 series of measurements (whose values span 0.6 eV), and the barrier for holes is 1.87 eV above the median of 6 series of measurements (whose values span 1.0 eV). This design may miss by another amount.", "this_stack": {"electron_barrier_ev": null, "hole_barrier_ev": null, "r2scan_gap_at_one_k_point_ev": 0.112}, "mean_of_all_stacks": {"electron_barrier_ev": null, "hole_barrier_ev": null, "percent_with_a_gap": 90.0}, "partly_crystallised": false, "strongest_bragg_peak_of_the_cations": 0.182, "mean_atom_of_the_channel_faces": {"bonds_to_insulator_anions": 1.875, "bonds_to_insulator_cations": 0.0, "bonds_along_the_face": 0.25, "share_with_under_four_bonds": 0.0}, "largest_force_left_ev_angstrom": 0.046, "quench_ps": 13.8, "structure_from_learned_potential": {"lattice_angstrom": [[10.88, 0.0, 0.0], [0.0, 10.88, 0.0], [0.0, 0.0, 33.183]], "sites_fractional": [["Si", 0.0372, 0.0442, 0.4062], ["Si", 0.1966, 0.2051, 0.4054], ["Si", 0.0004, 0.5023, 0.397], ["Si", 0.2068, 0.7031, 0.4103], ["Si", 0.4908, 0.0257, 0.417], ["Si", 0.7936, 0.3027, 0.4128], ["Si", 0.5358, 0.508, 0.411], ["Si", 0.7338, 0.7284, 0.4092], ["Si", 0.1287, 0.3679, 0.3635], ["Si", 0.3662, 0.1237, 0.3689], ["Si", 0.1227, 0.8716, 0.371], ["Si", 0.3757, 0.6162, 0.3732], ["Si", 0.6377, 0.3766, 0.3666], ["Si", 0.8768, 0.1369, 0.3705], ["Si", 0.6228, 0.8883, 0.3748], ["Si", 0.8679, 0.6316, 0.3628], ["Si", 0.9969, 0.2489, 0.3254], ["Si", 0.2483, 0.9941, 0.3281], ["Si", 0.0007, 0.7558, 0.3267], ["Si", 0.2565, 0.5, 0.3275], ["Si", 0.4993, 0.25, 0.3295], ["Si", 0.7507, 0.0032, 0.3306], ["Si", 0.4984, 0.7544, 0.3319], ["Si", 0.7502, 0.5004, 0.3244], ["Si", 0.125, 0.125, 0.2869], ["Si", 0.375, 0.375, 0.2869], ["Si", 0.125, 0.625, 0.2869], ["Si", 0.375, 0.875, 0.2869], ["Si", 0.625, 0.125, 0.2869], ["Si", 0.875, 0.375, 0.2869], ["Si", 0.625, 0.625, 0.2869], ["Si", 0.875, 0.875, 0.2869], ["Si", 0.0, 0.0, 0.2459], ["Si", 0.25, 0.25, 0.2459], ["Si", 0.0, 0.5, 0.2459], ["Si", 0.25, 0.75, 0.2459], ["Si", 0.5, 0.0, 0.2459], ["Si", 0.75, 0.25, 0.2459], ["Si", 0.5, 0.5, 0.2459], ["Si", 0.75, 0.75, 0.2459], ["Si", 0.125, 0.375, 0.2049], ["Si", 0.375, 0.125, 0.2049], ["Si", 0.125, 0.875, 0.2049], ["Si", 0.375, 0.625, 0.2049], ["Si", 0.625, 0.375, 0.2049], ["Si", 0.875, 0.125, 0.2049], ["Si", 0.625, 0.875, 0.2049], ["Si", 0.875, 0.625, 0.2049], ["Si", 0.0, 0.25, 0.1639], ["Si", 0.25, 0.0, 0.1639], ["Si", 0.0, 0.75, 0.1639], ["Si", 0.25, 0.5, 0.1639], ["Si", 0.5, 0.25, 0.1639], ["Si", 0.75, 0.0, 0.1639], ["Si", 0.5, 0.75, 0.1639], ["Si", 0.75, 0.5, 0.1639], ["Si", 0.125, 0.125, 0.1229], ["Si", 0.375, 0.375, 0.1229], ["Si", 0.125, 0.625, 0.1229], ["Si", 0.375, 0.875, 0.1229], ["Si", 0.625, 0.125, 0.1229], ["Si", 0.875, 0.375, 0.1229], ["Si", 0.625, 0.625, 0.1229], ["Si", 0.875, 0.875, 0.1229], ["Si", 0.0065, 0.9975, 0.0832], ["Si", 0.2509, 0.253, 0.0796], ["Si", 0.9993, 0.5075, 0.0793], ["Si", 0.2471, 0.7516, 0.0794], ["Si", 0.4952, 0.0042, 0.0798], ["Si", 0.7437, 0.2568, 0.0821], ["Si", 0.5004, 0.4973, 0.0828], ["Si", 0.7461, 0.7535, 0.0829], ["Si", 0.1371, 0.3928, 0.0379], ["Si", 0.3742, 0.1288, 0.0352], ["Si", 0.1243, 0.8815, 0.0358], ["Si", 0.3737, 0.6169, 0.0432], ["Si", 0.6187, 0.3768, 0.0392], ["Si", 0.8758, 0.1261, 0.0475], ["Si", 0.6242, 0.8777, 0.041], ["Si", 0.8684, 0.6374, 0.0392], ["Si", 0.013, 0.2387, 0.0072], ["Si", 0.2189, 0.0333, 0.9897], ["Si", 0.9426, 0.8128, 0.0027], ["Si", 0.2683, 0.4551, 0.9774], ["Si", 0.4832, 0.2532, 0.985], ["Si", 0.7851, 0.9775, 0.0056], ["Si", 0.5123, 0.7296, 0.0036], ["Si", 0.723, 0.53, 0.9985], ["O", 0.9895, 0.1568, 0.8105], ["O", 0.2984, 0.5776, 0.6285], ["Al", 0.4314, 0.166, 0.6297], ["O", 0.6114, 0.8051, 0.8447], ["Al", 0.409, 0.6659, 0.7104], ["O", 0.0935, 0.9807, 0.6092], ["O", 0.7497, 0.974, 0.5955], ["Si", 0.0522, 0.3295, 0.6083], ["O", 0.3044, 0.0576, 0.6408], ["O", 0.6977, 0.6542, 0.5798], ["O", 0.6541, 0.648, 0.7827], ["O", 0.9311, 0.8824, 0.6618], ["Al", 0.804, 0.3051, 0.6167], ["O", 0.3786, 0.7927, 0.6732], ["O", 0.5329, 0.0357, 0.642], ["O", 0.291, 0.6857, 0.7435], ["O", 0.0514, 0.7017, 0.7675], ["O", 0.5345, 0.3125, 0.5212], ["Al", 0.0716, 0.0096, 0.4966], ["O", 0.5769, 0.1834, 0.8843], ["Si", 0.6029, 0.2297, 0.7587], ["O", 0.7758, 0.4589, 0.6219], ["O", 0.3825, 0.5726, 0.5446], ["O", 0.3671, 0.397, 0.5909], ["O", 0.2103, 0.5497, 0.803], ["O", 0.4016, 0.4971, 0.6952], ["Al", 0.4092, 0.4098, 0.5397], ["Al", 0.6274, 0.1615, 0.8315], ["O", 0.7159, 0.9411, 0.6855], ["Si", 0.6973, 0.989, 0.7329], ["O", 0.9963, 0.4188, 0.8981], ["Si", 0.5812, 0.2026, 0.5558], ["O", 0.8227, 0.0123, 0.7568], ["O", 0.5637, 0.3478, 0.7328], ["O", 0.6768, 0.2526, 0.5883], ["O", 0.7249, 0.0443, 0.8372], ["O", 0.2821, 0.5849, 0.9547], ["Al", 0.7494, 0.901, 0.8529], ["O", 0.3647, 0.8182, 0.5988], ["Si", 0.6433, 0.2907, 0.9149], ["Al", 0.4908, 0.814, 0.8817], ["O", 0.2284, 0.4562, 0.8766], ["O", 0.2737, 0.3632, 0.5164], ["O", 0.5047, 0.4154, 0.4474], ["Al", 0.2466, 0.5222, 0.5806], ["O", 0.0305, 0.9307, 0.7947], ["Al", 0.8855, 0.3838, 0.9321], ["O", 0.7904, 0.2603, 0.9083], ["O", 0.4295, 0.7945, 0.9691], ["Al", 0.8085, 0.7494, 0.5638], ["O", 0.6196, 0.1161, 0.7279], ["O", 0.3772, 0.832, 0.5142], ["O", 0.6969, 0.5822, 0.8563], ["Al", 0.8113, 0.8001, 0.6806], ["Al", 0.0463, 0.7332, 0.5454], ["O", 0.0336, 0.8521, 0.5078], ["Si", 0.2102, 0.094, 0.8958], ["O", 0.2179, 0.2541, 0.4509], ["O", 0.9726, 0.0224, 0.9168], ["O", 0.971, 0.3325, 0.6491], ["Al", 0.4142, 0.9201, 0.6398], ["Si", 0.2976, 0.4704, 0.8326], ["O", 0.7749, 0.8611, 0.525], ["O", 0.5026, 0.1853, 0.7944], ["O", 0.4311, 0.5323, 0.8395], ["Al", 0.5736, 0.2789, 0.4683], ["O", 0.9024, 0.407, 0.4185], ["O", 0.1125, 0.1364, 0.9936], ["O", 0.5883, 0.4107, 0.8977], ["O", 0.3943, 0.3719, 0.9758], ["O", 0.8167, 0.8559, 0.8963], ["O", 0.0977, 0.5995, 0.4191], ["Al", 0.549, 0.5436, 0.8741], ["O", 0.8086, 0.7624, 0.7335], ["Si", 0.6578, 0.741, 0.7453], ["Si", 0.1358, 0.373, 0.9022], ["O", 0.0721, 0.1133, 0.6751], ["Si", 0.0262, 0.857, 0.627], ["Al", 0.9725, 0.2209, 0.531], ["Al", 0.9405, 0.2063, 0.6827], ["Al", 0.1909, 0.8375, 0.8602], ["Al", 0.3487, 0.731, 0.552], ["O", 0.0286, 0.3369, 0.4982], ["O", 0.107, 0.4501, 0.5888], ["O", 0.9352, 0.2813, 0.5787], ["Al", 0.8696, 0.1283, 0.9359], ["O", 0.8196, 0.7859, 0.8171], ["O", 0.4484, 0.1402, 0.9514], ["O", 0.2241, 0.0213, 0.9393], ["O", 0.6456, 0.1037, 0.5268], ["O", 0.9017, 0.2385, 0.7308], ["O", 0.5543, 0.5485, 0.6319], ["O", 0.3402, 0.2697, 0.7334], ["Al", 0.361, 0.7017, 0.9325], ["O", 0.1434, 0.2245, 0.8931], ["O", 0.6176, 0.6326, 0.9858], ["O", 0.2208, 0.0995, 0.788], ["O", 0.1709, 0.3794, 0.9499], ["O", 0.755, 0.6831, 0.6533], ["O", 0.6186, 0.2744, 0.9621], ["O", 0.8239, 0.7732, 0.4444], ["Al", 0.8732, 0.1617, 0.7745], ["Al", 0.4219, 0.4677, 0.6369], ["O", 0.7927, 0.481, 0.9583], ["Al", 0.9389, 0.8101, 0.7776], ["O", 0.73, 0.2834, 0.4555], ["O", 0.1558, 0.2197, 0.6099], ["O", 0.3239, 0.8066, 0.8909], ["Al", 0.8835, 0.7967, 0.4916], ["O", 0.9698, 0.7971, 0.9548], ["O", 0.256, 0.7488, 0.4532], ["Si", 0.6952, 0.582, 0.623], ["Si", 0.168, 0.2831, 0.4964], ["O", 0.7193, 0.2374, 0.7907], ["O", 0.6164, 0.8834, 0.7552], ["O", 0.8009, 0.1718, 0.6517], ["O", 0.5283, 0.1429, 0.4433], ["Si", 0.1527, 0.0921, 0.6359], ["O", 0.9574, 0.7915, 0.5874], ["O", 0.2186, 0.981, 0.4742], ["O", 0.1891, 0.6777, 0.5592], ["O", 0.761, 0.0458, 0.9624], ["O", 0.4995, 0.6672, 0.9048], ["O", 0.2354, 0.7865, 0.814], ["O", 0.9082, 0.6697, 0.5254], ["O", 0.6314, 0.6225, 0.4219], ["O", 0.1564, 0.009, 0.8575], ["O", 0.9085, 0.076, 0.5257], ["O", 0.5665, 0.687, 0.7131], ["O", 0.0549, 0.8063, 0.8838], ["Si", 0.0966, 0.0542, 0.8097], ["Si", 0.7006, 0.6916, 0.8259], ["O", 0.3526, 0.1069, 0.8803], ["O", 0.9872, 0.0262, 0.451], ["O", 0.1274, 0.152, 0.5201], ["Al", 0.7056, 0.0404, 0.6404], ["Al", 0.7685, 0.0133, 0.5446], ["Si", 0.3173, 0.8743, 0.473], ["Si", 0.9554, 0.8715, 0.9123], ["Si", 0.1951, 0.6838, 0.781], ["Al", 0.2779, 0.7308, 0.6364], ["O", 0.5332, 0.9553, 0.9009], ["O", 0.9379, 0.2582, 0.9634], ["O", 0.4552, 0.1674, 0.5782], ["O", 0.4256, 0.9141, 0.4408], ["Al", 0.3262, 0.217, 0.7834], ["O", 0.3097, 0.3337, 0.8161], ["O", 0.4415, 0.3021, 0.6607], ["Si", 0.4312, 0.3547, 0.7086], ["Si", 0.4734, 0.0862, 0.9074], ["O", 0.1286, 0.7645, 0.642]]}, "structure_after_r2scan": {"lattice_angstrom": [[10.88, 0.0, 0.0], [0.0, 10.88, 0.0], [0.0, 0.0, 33.183]], "sites_fractional": [["Si", 0.041, 0.0431, 0.4082], ["Si", 0.1979, 0.2029, 0.4072], ["Si", 1.0, 0.5006, 0.3989], ["Si", 0.2067, 0.6997, 0.4116], ["Si", 0.4917, 0.0191, 0.4175], ["Si", 0.7961, 0.3015, 0.4145], ["Si", 0.537, 0.5054, 0.4138], ["Si", 0.7349, 0.7236, 0.4107], ["Si", 0.1297, 0.3659, 0.3653], ["Si", 0.3663, 0.1225, 0.37], ["Si", 0.123, 0.8704, 0.3714], ["Si", 0.3771, 0.6141, 0.3737], ["Si", 0.6373, 0.3744, 0.3675], ["Si", 0.8786, 0.1347, 0.3715], ["Si", 0.6245, 0.8847, 0.3755], ["Si", 0.8679, 0.6293, 0.3635], ["Si", 0.9972, 0.2492, 0.3265], ["Si", 0.2485, 0.9941, 0.3286], ["Si", 0.0002, 0.7544, 0.3275], ["Si", 0.2555, 0.4985, 0.3286], ["Si", 0.4991, 0.2484, 0.3303], ["Si", 0.7506, 0.0026, 0.3314], ["Si", 0.4992, 0.7531, 0.3325], ["Si", 0.7495, 0.499, 0.3253], ["Si", 0.125, 0.125, 0.2869], ["Si", 0.375, 0.375, 0.2869], ["Si", 0.125, 0.625, 0.2869], ["Si", 0.375, 0.875, 0.2869], ["Si", 0.625, 0.125, 0.2869], ["Si", 0.875, 0.375, 0.2869], ["Si", 0.625, 0.625, 0.2869], ["Si", 0.875, 0.875, 0.2869], ["Si", 0.0, 0.0, 0.2459], ["Si", 0.25, 0.25, 0.2459], ["Si", 0.0, 0.5, 0.2459], ["Si", 0.25, 0.75, 0.2459], ["Si", 0.5, 0.0, 0.2459], ["Si", 0.75, 0.25, 0.2459], ["Si", 0.5, 0.5, 0.2459], ["Si", 0.75, 0.75, 0.2459], ["Si", 0.125, 0.375, 0.2049], ["Si", 0.375, 0.125, 0.2049], ["Si", 0.125, 0.875, 0.2049], ["Si", 0.375, 0.625, 0.2049], ["Si", 0.625, 0.375, 0.2049], ["Si", 0.875, 0.125, 0.2049], ["Si", 0.625, 0.875, 0.2049], ["Si", 0.875, 0.625, 0.2049], ["Si", 0.0, 0.25, 0.1639], ["Si", 0.25, 0.0, 0.1639], ["Si", 0.0, 0.75, 0.1639], ["Si", 0.25, 0.5, 0.1639], ["Si", 0.5, 0.25, 0.1639], ["Si", 0.75, 0.0, 0.1639], ["Si", 0.5, 0.75, 0.1639], ["Si", 0.75, 0.5, 0.1639], ["Si", 0.125, 0.125, 0.1229], ["Si", 0.375, 0.375, 0.1229], ["Si", 0.125, 0.625, 0.1229], ["Si", 0.375, 0.875, 0.1229], ["Si", 0.625, 0.125, 0.1229], ["Si", 0.875, 0.375, 0.1229], ["Si", 0.625, 0.625, 0.1229], ["Si", 0.875, 0.875, 0.1229], ["Si", 0.0079, 0.9963, 0.0835], ["Si", 0.2525, 0.2485, 0.0796], ["Si", 0.0016, 0.5042, 0.0798], ["Si", 0.2431, 0.7533, 0.0807], ["Si", 0.4978, 0.0002, 0.0804], ["Si", 0.7457, 0.2546, 0.0826], ["Si", 0.5056, 0.4869, 0.0829], ["Si", 0.7487, 0.7498, 0.0831], ["Si", 0.1354, 0.3856, 0.0382], ["Si", 0.3737, 0.117, 0.036], ["Si", 0.1219, 0.876, 0.0361], ["Si", 0.3971, 0.6384, 0.0514], ["Si", 0.6191, 0.3661, 0.0383], ["Si", 0.8763, 0.1236, 0.0479], ["Si", 0.6289, 0.8769, 0.0416], ["Si", 0.8696, 0.6298, 0.0401], ["Si", 0.0138, 0.2304, 0.0073], ["Si", 0.2182, 0.0228, 0.991], ["Si", 0.9416, 0.8043, 0.0051], ["Si", 0.2631, 0.4334, 0.9795], ["Si", 0.4804, 0.2352, 0.9875], ["Si", 0.7913, 0.971, 0.0071], ["Si", 0.5238, 0.7294, 0.0035], ["Si", 0.726, 0.5202, 0.0004], ["O", 0.9858, 0.1291, 0.812], ["O", 0.3037, 0.5538, 0.6284], ["Al", 0.434, 0.1416, 0.6301], ["O", 0.6111, 0.7805, 0.8478], ["Al", 0.4096, 0.6419, 0.7104], ["O", 0.0948, 0.9567, 0.6106], ["O", 0.7565, 0.9538, 0.5976], ["Si", 0.0567, 0.3065, 0.61], ["O", 0.3073, 0.0328, 0.642], ["O", 0.7086, 0.6285, 0.5827], ["O", 0.651, 0.625, 0.7851], ["O", 0.9367, 0.8544, 0.6637], ["Al", 0.8066, 0.2808, 0.6176], ["O", 0.3824, 0.7686, 0.6736], ["O", 0.5362, 0.0121, 0.6436], ["O", 0.2951, 0.6638, 0.745], ["O", 0.0535, 0.6723, 0.7696], ["O", 0.5364, 0.2908, 0.5217], ["Al", 0.0766, 0.9962, 0.4994], ["O", 0.5702, 0.1681, 0.8852], ["Si", 0.5986, 0.2039, 0.7593], ["O", 0.7814, 0.4333, 0.626], ["O", 0.3937, 0.5535, 0.5457], ["O", 0.3748, 0.3743, 0.591], ["O", 0.2162, 0.5216, 0.803], ["O", 0.4009, 0.4728, 0.6961], ["Al", 0.4148, 0.3916, 0.5398], ["Al", 0.623, 0.1377, 0.8322], ["O", 0.7201, 0.917, 0.6873], ["Si", 0.6956, 0.9647, 0.7341], ["O", 0.9934, 0.4026, 0.8988], ["Si", 0.5847, 0.18, 0.5561], ["O", 0.8173, 0.9912, 0.7594], ["O", 0.5612, 0.3233, 0.734], ["O", 0.6791, 0.2338, 0.5885], ["O", 0.719, 0.0216, 0.8412], ["O", 0.2862, 0.5724, 0.9644], ["Al", 0.7504, 0.8768, 0.8538], ["O", 0.3703, 0.7962, 0.5992], ["Si", 0.6378, 0.2693, 0.9175], ["Al", 0.4865, 0.7943, 0.8836], ["O", 0.2273, 0.4339, 0.8771], ["O", 0.2698, 0.3561, 0.5198], ["O", 0.5082, 0.4121, 0.4503], ["Al", 0.2518, 0.4976, 0.5801], ["O", 0.0257, 0.9011, 0.7967], ["Al", 0.8804, 0.3692, 0.9321], ["O", 0.7855, 0.2442, 0.9095], ["O", 0.4324, 0.7813, 0.9695], ["Al", 0.8172, 0.7213, 0.564], ["O", 0.6145, 0.0896, 0.7289], ["O", 0.3891, 0.8125, 0.5146], ["O", 0.6938, 0.5559, 0.8588], ["Al", 0.8154, 0.7758, 0.6827], ["Al", 0.0543, 0.7138, 0.5452], ["O", 0.0381, 0.8373, 0.5094], ["Si", 0.2017, 0.073, 0.8963], ["O", 0.2216, 0.2456, 0.4535], ["O", 0.974, 0.0045, 0.9176], ["O", 0.9786, 0.3087, 0.6513], ["Al", 0.4174, 0.8967, 0.6404], ["Si", 0.298, 0.4393, 0.8329], ["O", 0.7812, 0.8383, 0.5276], ["O", 0.4982, 0.159, 0.7954], ["O", 0.4337, 0.4941, 0.8412], ["Al", 0.5756, 0.2713, 0.4684], ["O", 0.9025, 0.4072, 0.4215], ["O", 0.117, 0.1309, 0.995], ["O", 0.5819, 0.3954, 0.9061], ["O", 0.3929, 0.3579, 0.9802], ["O", 0.8153, 0.837, 0.8983], ["O", 0.0965, 0.5981, 0.4211], ["Al", 0.5459, 0.5188, 0.8768], ["O", 0.8103, 0.7383, 0.7364], ["Si", 0.6577, 0.7158, 0.7469], ["Si", 0.1316, 0.3526, 0.902], ["O", 0.0761, 0.0883, 0.6768], ["Si", 0.0305, 0.8312, 0.6282], ["Al", 0.9725, 0.2044, 0.5321], ["Al", 0.9446, 0.1828, 0.6838], ["Al", 0.1877, 0.8127, 0.8617], ["Al", 0.3565, 0.7104, 0.5518], ["O", 0.0266, 0.3235, 0.5], ["O", 0.1127, 0.4272, 0.5911], ["O", 0.9384, 0.2602, 0.5807], ["Al", 0.8709, 0.1132, 0.935], ["O", 0.8195, 0.7577, 0.8198], ["O", 0.437, 0.1302, 0.9512], ["O", 0.219, 0.0045, 0.9409], ["O", 0.6509, 0.0794, 0.5284], ["O", 0.9036, 0.2137, 0.7318], ["O", 0.5602, 0.5241, 0.6347], ["O", 0.3386, 0.2461, 0.7344], ["Al", 0.3591, 0.682, 0.9353], ["O", 0.1335, 0.2034, 0.8942], ["O", 0.6218, 0.6247, 0.9878], ["O", 0.2172, 0.0696, 0.7885], ["O", 0.1719, 0.3626, 0.9492], ["O", 0.7585, 0.6557, 0.6574], ["O", 0.618, 0.2455, 0.9649], ["O", 0.8259, 0.7665, 0.4458], ["Al", 0.8714, 0.139, 0.7752], ["Al", 0.4264, 0.4444, 0.637], ["O", 0.796, 0.4674, 0.961], ["Al", 0.9383, 0.7775, 0.779], ["O", 0.7327, 0.276, 0.457], ["O", 0.1597, 0.1958, 0.6114], ["O", 0.319, 0.7846, 0.8937], ["Al", 0.8894, 0.7805, 0.4927], ["O", 0.9679, 0.7849, 0.9575], ["O", 0.2576, 0.7423, 0.4545], ["Si", 0.7015, 0.5567, 0.6259], ["Si", 0.1674, 0.2725, 0.4986], ["O", 0.7149, 0.212, 0.7918], ["O", 0.6163, 0.8581, 0.7568], ["O", 0.803, 0.1495, 0.6533], ["O", 0.5301, 0.1356, 0.4442], ["Si", 0.1555, 0.0677, 0.637], ["O", 0.9641, 0.7647, 0.5885], ["O", 0.2271, 0.9699, 0.4802], ["O", 0.1965, 0.6564, 0.5592], ["O", 0.7657, 0.0312, 0.9631], ["O", 0.4932, 0.6451, 0.906], ["O", 0.235, 0.757, 0.8165], ["O", 0.9169, 0.6497, 0.525], ["O", 0.6329, 0.6186, 0.4246], ["O", 0.1518, 0.9842, 0.8585], ["O", 0.9134, 0.0568, 0.5279], ["O", 0.5669, 0.6603, 0.7151], ["O", 0.0535, 0.7832, 0.8866], ["Si", 0.0922, 0.0261, 0.8101], ["Si", 0.6985, 0.6658, 0.8283], ["O", 0.3434, 0.0913, 0.8807], ["O", 0.9966, 0.0202, 0.4534], ["O", 0.1296, 0.1417, 0.5226], ["Al", 0.7086, 0.0174, 0.6421], ["Al", 0.7741, 0.9908, 0.5468], ["Si", 0.3248, 0.8639, 0.4751], ["Si", 0.954, 0.8532, 0.9138], ["Si", 0.1983, 0.6568, 0.782], ["Al", 0.2831, 0.7069, 0.6357], ["O", 0.5214, 0.9391, 0.902], ["O", 0.9379, 0.2441, 0.9634], ["O", 0.46, 0.1422, 0.5789], ["O", 0.4287, 0.9077, 0.4421], ["Al", 0.3216, 0.1885, 0.7834], ["O", 0.3014, 0.3007, 0.8179], ["O", 0.4422, 0.2773, 0.6615], ["Si", 0.4296, 0.3304, 0.709], ["Si", 0.4638, 0.0717, 0.9078], ["O", 0.1354, 0.7423, 0.6436]]}, "definitions": "The barrier for holes is the channel's valence edge less the insulator's, and that for electrons is the insulator's conduction edge less the channel's. By our own rule, the glass's valence edge passes over one filled level for every 20 anions, which in oxides usually puts it 0.2 to 0.7 eV under the highest, and with nitrogen can put it further. Its conduction edge passes over up to as many empty levels that are spread over fewer than ten atoms.", "run_times": ["r²SCAN and HSE06 on the channel's crystal in our DFT code (8 atoms): 26 s on 16 vCPUs (Intel Xeon).", "melt, quench and vibrations of the glass with PET-MAD, 6 runs (116 atoms): 2,317 to 2,415 s each on 4 vCPUs (AMD EPYC).", "r²SCAN relaxation of the glass in our DFT code, 6 runs (116 atoms): 118 to 211 s each on 16 vCPUs (AMD EPYC, Intel Xeon).", "levels of the glass in our DFT code, once with HSE06 and twice with dielectric-dependent PBE0, 6 runs (116 atoms): 167 to 314 s each on 16 vCPUs (AMD EPYC, Intel Xeon).", "melt and quench of the insulator on the channel with PET-MAD, 10 runs (239 atoms): 591 to 939 s each on 16 vCPUs (Intel Xeon).", "r²SCAN relaxation of the stack in our DFT code, 10 runs (239 atoms): 81 to 166 s each on 16 vCPUs (AMD EPYC)."]}